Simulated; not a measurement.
{"formula": "GdNiSn", "space_group": "Pnma", "property": "electric field gradients and quadrupole couplings", "method": {"name": "r²SCAN", "program": "our DFT code", "known_error": "In our tests on 74 crystals, none a known magnet or with a U, 83 quadrupole couplings lay typically 10% from the measured ones, but small ones can be far off, and in four salts with nearly degenerate d orbitals Fe's Mössbauer splittings were mostly 1.6 to 3 times too large."}, "notes": ["The gradients are for atoms at rest. Vzz is the tensor's principal value of largest size. A coupling is the size of eQVzz/h, for the isotope's tabulated quadrupole moment Q (Stone, IAEA, INDC(NDS)-0833, 2021).", "Spin–orbit coupling is left out, which can move the gradients at and beside Gd and Sn. In our tests it moved some heavy elements' by next to nothing, and Bi's in Bi₂Se₃ by over half.", "The gradient at Ni is less sure than the known error says. In our repeats of gradients over 0.3 × 10²¹ V/m² that passed our other checks, our DFT code's and VASP's sizes differed by over a quarter at 17 of 48 sites of Ni and 12 of 44 of Ir, against 4% of all others.", "The gradient at Gd is less sure than the known error says: in our tests on three metals, Gd's was 0.4 to 1.6 times the measured one.", "The remaining notes are on the crystal's structure and ground state.", "r²SCAN can choose the wrong magnetic order in a metal."], "caution": "Some of these results are doubtful; see the notes after them.", "structure": {"cell": {"a": 7.243, "b": 4.476, "c": 7.641}, "sites": [["Gd", "4c", -0.0157, 0.25, 0.1994], ["Ni", "4c", 0.1975, 0.25, 0.5856], ["Sn", "4c", 0.3137, 0.25, 0.9129]], "relaxed_in": "r²SCAN", "starting_structure": "a measured one from the Crystallography Open Database"}, "values": {"sites": {"Gd": {"Vzz_1e21_V_per_m2": 4.37, "asymmetry": 0.71, "Vzz_axis": "towards a neighbouring Sn", "isotope": "155Gd", "quadrupole_coupling_size_MHz": 134, "highest_NQR_line_MHz": 72.5}, "Ni": {"Vzz_1e21_V_per_m2": 2.29, "asymmetry": 0.92, "isotope": "61Ni", "quadrupole_coupling_size_MHz": 8.97, "highest_NQR_line_MHz": 5.08}, "Sn": {"Vzz_1e21_V_per_m2": 9.52, "asymmetry": 0.03}}}, "ground_state": {"method": "r²SCAN", "program": "our DFT code", "energy_above_hull_meV_per_atom": 0, "magnetic_order": "antiferromagnetic"}, "notes_on_the_results": {"notes": ["At Ni and Sn, a coarser mesh of k-points may change the gradient by up to a quarter, or by 0.04 × 10²¹ V/m² where it is small.", "The gradients are those of the magnetic state, whose order, uneven filling of the orbitals or slight distortion can give a site a gradient or an asymmetry that the structure's symmetry forbids. Where it makes a site's atoms differ, the largest is given. Vzz runs from +4.23 to +4.37 at Gd, from −2.17 to +2.29 at Ni and from +9.17 to +9.52 at Sn. An NQR line leaves out the hyperfine field of that order, which would split it.", "Where the asymmetry is near 1, Vzz's sign and axis say little.", "The remaining notes are on the crystal's structure and ground state.", "Learned potentials relaxed some other structures of this formula and put them higher, and DFT didn't calculate them, so one may still be lower."]}, "run_times": {"this_property": ["Our DFT code, r²SCAN single point with electric field gradients, 2 runs (24 atoms, spin-polarised): 2.0 min (192 k-points) and 4.4 min (360 k-points) on 16 vCPUs (AMD EPYC)."]}}